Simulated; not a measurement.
{"formula": "N", "space_group": "R-3c", "property": "refractive index and optical absorption", "method": {"name": "r²SCAN+rVV10 by independent particles, moved to HSE06's gap, without excitons, local fields, phonons or spin–orbit coupling", "program": "dft", "known_error": "In our tests on three crystals of molecules or rare-gas atoms the refractive index was 6 to 9% too high, partly because their relaxed cells are denser than the measured ones."}, "notes": ["The onsets rest on HSE06's gap, which is too narrow in such crystals, and leave out excitons, which lower a real edge and so take back much of that error, or reverse it. In our two tests, that gap lay 0.3 and 0.4 eV above the measured edge of absorption.", "Coordinates of k are in the reciprocal axes of the conventional cell.", "The remaining notes are on the crystal's structure and ground state.", "In a crystal of molecules, the gap in r²SCAN+rVV10 was typically 35 to 45% narrower than by G₀W₀ in our tests."], "values": {"refractive_index_at_long_wavelengths": 1.36, "electronic_permittivity": 1.84, "refractive_index_at_589_nm": 1.36, "refractive_index_at_589_nm_by_polarisation": {"across c": 1.34, "along c": 1.4}, "birefringence_at_long_wavelengths": 0.06, "birefringence_at_589_nm": 0.062, "abbe_number": 80, "onset_of_direct_absorption_at_1_per_μm_eV": 9.81, "onset_above_band_gap_eV": 0.18, "onset_of_direct_absorption_at_10_per_μm_eV": 10.6, "direct_absorption_at_589_nm_per_μm": 0, "efficiency_of_an_ideal_solar_cell_0.5_μm_thick_by_direct_absorption_percent": 0.0}, "measured": ["Measured on N2 (Pa-3): electronic permittivity 1.51 (11 K, THz pulsed spectroscopy and FTIR).", "Measured on N2 (solid): refractive index 1.22 (4 K).", "Measured on N2 (solid): refractive index 1.22 (at 488 nm, 60 K)."], "structure": {"cell": {"a": 9.321, "c": 12.86}, "sites": [["N", "12c", 0, 0, 0.0425], ["N", "36f", 0.0557, 0.2665, 0.2258]], "relaxed_in": "r²SCAN+rVV10", "starting_structure": "a calculated one from the Materials Project"}, "ground_state": {"method": "r²SCAN+rVV10", "program": "dft", "energy_above_hull_meV_per_atom": 0, "magnetic_order": "none"}, "notes_on_the_results": {"notes": ["Every transition is moved up by 1.69 eV, which makes the least direct gap 9.68 eV, as in HSE06. The band gap in HSE06 is 9.63 eV, and without phonons nothing is absorbed between the two.", "The transition across r²SCAN+rVV10's least direct gap, at a point near k = (0.2, 0.2, 0), is forbidden or nearly so: its Kane energy 2|p|²/m is under 0.01 eV. The first transition at that point whose mean Kane energy is 1 eV or more lies 1.63 eV higher.", "Some polarisation reaches 1 per μm at 9.78 eV, and at 9.92 eV all of them do, a spread of 0.14 eV. By axis, it is first reached at 9.92 eV across c and 9.78 eV along c.", "Up to 17 eV, the mean ε₂, smoothed by 0.1 eV, has peaks of 5.7 at 12.0 eV, 2.2 at 14.6 eV and 0.94 at 15.8 eV."]}, "run_times": {"this_property": ["HSE06 single point with band energies (16 atoms, 3×3×3 k-mesh, bands at 4 k-points): 11 s on 16 vCPUs (AMD EPYC).", "r²SCAN+rVV10 single point with independent-particle optics (16 atoms, 54 k-points, 117 bands, k·p interpolation between the k-points): 45 s on 4 vCPUs (Intel Xeon).", "r²SCAN+rVV10 single point with independent-particle optics (16 atoms, 54 k-points, 1 k-point for the optics, 49 empty bands): 19 s on 4 vCPUs (Intel Xeon).", "Together these used 7.2 vCPU-minutes."]}}